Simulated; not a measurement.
{"formula": "SrSO4", "space_group": "Pnma", "property": "the elastic constants, and the bulk, shear and Young's moduli", "method": {"name": "small strains, starting from the crystal as relaxed in BEEF-vdW", "program": "VASP 6.6.1", "run_in": "BEEF-vdW", "as_run": ["VASP strained the relaxed crystal, in BEEF-vdW."], "in_general": "The cell is strained slightly along each independent direction, its atoms are relaxed, and the elastic constants are read from the stresses, in the ground state's own method and magnetic order. The moduli are Hill's means for a dense polycrystal at 0 K. They say how a perfect crystal gives at first, and nothing of when it yields or breaks. Our DFT code, VASP or ABINIT gives the forces and stresses, and our own scripts fit the constants to them. Outside our DFT code they also relax the atoms, and they correct VASP's stress for its cutoff."}, "notes": ["VASP strained the relaxed crystal, in BEEF-vdW."], "caution": "Some of these results are doubtful; see the notes after them.", "structure": {"cell": {"a": 8.494, "b": 5.498, "c": 7.023}, "sites": [["Sr", "4c", 0.1851, 0.25, 0.1584], ["S", "4c", 0.0605, 0.25, 0.6828], ["O", "4c", 0.1911, 0.25, 0.542], ["O", "4c", 0.4046, 0.25, 0.9088], ["O", "8d", 0.0758, 0.0289, 0.8074]], "relaxed_in": "BEEF-vdW", "starting_structure": "a measured one from the Crystallography Open Database"}, "values": {"bulk_modulus_in_GPa": null, "shear_modulus_in_GPa": null, "Young's_modulus_in_GPa": null}, "notes_on_the_results": {"notes": ["Stiffness: a strain of about 1% moves atoms by up to 0.21 Å, too far for the stresses to be taken as linear in it, so there are no reliable elastic constants. The crystal is very soft along that motion, or unstable. Atoms of the site O2 move furthest, one of them roughly along b, under the strain ε₁ = +1%, ε₄ = +1.5% (x along a and y in the plane of a and b).", "A linear fit to the stresses all the same gives, in GPa, C₁₁ = 91.1, C₁₂ = 38.2, C₁₃ = 42.3, C₂₂ = 78.1, C₂₃ = 32.7, C₃₃ = 91.6, C₄₄ = 7.4, C₅₅ = 32.2, C₆₆ = 19.3 (atoms relaxed under strains of about 1%, x along a and y in the plane of a and b). Hill's mean of those gives a bulk modulus of 53.8 GPa and a shear modulus of 19.1 GPa. These numbers may be far off, and don't count as results."]}, "run_times": {"this_calculation": ["The learned potential PET-OMat, finite-difference Hessian to precondition DFT's relaxation, 6 runs (24 atoms): 14 to 16 s each on 4 vCPUs (AMD EPYC), summing to 90 s.", "VASP, BEEF-vdW relaxation in a fixed cell for the elastic constants, 6 runs (24 atoms, 60 k-points): from 5.8 min (4 steps) to 36 min (24 steps) on 32 vCPUs, summing to 88 min.", "Together these used 47 vCPU-hours."]}}